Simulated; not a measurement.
{"material": "amorphous Si₈₇Ca₁₃ oxynitride with 43% N", "nominal_atomic_percent": {"Ca": 5.12, "N": 26.06, "O": 34.55, "Si": 34.26}, "how_its_cells_were_made": "The learned potential PET-MAD-S 1.6 cooled 6 melts of about 100 atoms (starting temperature 3800 to 4100 K) at 84 to 89 K/ps, with its pressure corrected to DFT's, to 45% of their starting temperature, and then to 300 K in a few ps. VASP, in r²SCAN+rVV10 without spin, then relaxed each glass's atoms and volume at 0 K. Springs kept the hot anions from pairing. So fast a quench leaves more disorder than a real glass has, and the composition may really crystallise or unmix.", "cell": "Number 1 of 6. One cell's values scatter about the glass's.", "atoms_in_the_cell": {"Ca": 5, "N": 26, "O": 34, "Si": 34}, "structure": {"method": "A learned potential's quench, last relaxed in r²SCAN+rVV10 by our DFT code.", "cubic_cell_side_angstrom": 10.696, "positions_angstrom": {"Ca": [[10.26, 3.73, 9.7], [7.02, 4.88, 9.99], [9.68, 10.65, 5.81], [4.03, 10.41, 0.59], [0.79, 7.85, 0.7]], "N": [[7.23, 9.76, 6.86], [6.7, 1.57, 5.42], [9.89, 9.07, 3.92], [6.03, 3.83, 1.17], [6.03, 7.23, 7.83], [2.28, 6.86, 10.01], [2.49, 8.42, 7.6], [0.13, 4.22, 5.75], [4.7, 5.77, 9.21], [8.27, 9.24, 1.38], [1.87, 9.52, 10.1], [3.5, 5.2, 1.2], [2.87, 3.3, 5.64], [1.67, 3.07, 1.07], [7.77, 2.48, 2.84], [3.79, 1.73, 9.99], [6.65, 7.26, 10.63], [1.05, 1.6, 9.57], [7.68, 10.51, 4.01], [5.0, 2.34, 7.26], [3.26, 0.63, 7.28], [9.92, 1.96, 7.36], [1.84, 4.6, 3.48], [3.69, 9.77, 2.83], [10.36, 6.36, 3.68], [9.86, 4.13, 3.03]], "O": [[5.58, 0.95, 2.86], [5.48, 0.08, 8.84], [2.44, 4.19, 9.64], [2.42, 9.64, 5.22], [5.42, 5.68, 3.35], [1.64, 8.07, 3.24], [0.74, 7.64, 5.7], [5.25, 9.95, 5.0], [4.89, 5.59, 6.03], [1.63, 0.46, 1.26], [8.77, 6.51, 1.47], [2.09, 5.66, 6.93], [0.55, 5.55, 1.24], [7.35, 1.66, 8.02], [9.65, 2.05, 4.73], [3.93, 7.52, 4.51], [8.6, 7.55, 7.25], [6.4, 4.32, 7.76], [8.56, 3.5, 0.36], [10.26, 1.55, 2.27], [3.9, 1.33, 4.69], [7.91, 10.11, 9.45], [9.31, 7.79, 9.99], [4.16, 3.41, 3.11], [1.84, 1.95, 3.51], [10.05, 10.62, 0.04], [6.59, 7.43, 5.26], [8.06, 3.56, 6.23], [9.01, 5.41, 8.93], [4.35, 8.54, 9.72], [7.51, 1.17, 0.61], [0.87, 0.01, 7.14], [0.23, 7.05, 8.15], [1.53, 3.03, 7.7]], "Si": [[4.51, 0.12, 3.79], [8.43, 10.59, 0.22], [1.69, 4.13, 6.53], [2.99, 8.73, 3.93], [1.17, 1.78, 2.07], [3.27, 5.53, 10.16], [7.1, 7.96, 6.77], [7.36, 2.79, 1.19], [6.9, 1.41, 3.72], [1.43, 7.15, 7.08], [0.95, 0.14, 10.48], [5.48, 7.36, 9.47], [0.28, 7.83, 4.16], [9.39, 2.56, 3.2], [5.22, 6.55, 4.73], [1.94, 4.66, 1.75], [4.89, 4.55, 2.16], [2.8, 3.22, 3.96], [2.72, 8.31, 9.33], [0.27, 4.83, 4.17], [9.57, 3.02, 6.13], [7.01, 0.1, 8.3], [0.74, 1.57, 7.88], [3.76, 1.92, 6.19], [2.41, 2.63, 10.2], [8.59, 9.49, 3.05], [6.67, 10.55, 5.47], [9.39, 6.9, 8.55], [2.35, 9.96, 6.82], [8.12, 7.7, 0.48], [9.86, 5.62, 2.23], [5.41, 5.61, 7.59], [6.7, 2.75, 6.9], [4.38, 1.27, 8.5]]}}, "density": {"method": "The volume that VASP's r²SCAN+rVV10 gave after the learned potential's quench.", "known_error": "It was 4% from the measured density (root mean square) in 45 oxide glasses and dense films.", "g_per_cm3": 2.8}, "thermal_conductivity": {"method": "Calculated by the harmonic theory of Allen and Feldman, in r²SCAN+rVV10 without spin, by our plane-wave PAW DFT code. That relaxed the cell's atoms again at its volume, to 0.003 eV/Å, and found its force constants by perturbation theory, at 500 eV and Γ. They were interpolated to 4×4×4 wavevectors, with the long-ranged forces of the Born charges. A mode's diffusivity sums its couplings to the others by the heat flux, and we gave that sum's delta function a Gaussian's standard deviation of 1.6 meV, which is four spacings of the lower half of the modes. The modes have Bose–Einstein statistics, and the structure is frozen at every temperature. Anharmonicity, the long free paths of sound waves, any electrons' heat and a film's interfaces are left out.", "known_error": "It usually reads low, and it failed its check on films. For about 55 bulk oxide glasses at room temperature, it gave a median 0.8 of the measured value, and 0.65 to 1.1 for eight in ten. About a quarter of those were measured as diffusivities, which we multiplied by our own heat capacities. For 19 oxide and nitride films the median was 0.8 too, but that range was 0.5 to 1.6, and it predicted the changes between one laboratory's films no better than assuming none. In–Zn and In–Ga–Zn oxides read 0.45 to 0.75, and no oxide of Hf or Zr could be checked. Other temperatures are nearly unchecked, and the cold values can be much lower still, as Si₃N₄'s was at 100 K.", "at_300_k_w_per_m_k": 1.13, "along_x_y_and_z_at_300_k_w_per_m_k": [1.1, 1.13, 1.15], "by_temperature_w_per_m_k": {"100 K": 0.465, "150 K": 0.709, "200 K": 0.89, "250 K": 1.02, "300 K": 1.13, "400 K": 1.26, "500 K": 1.35, "600 K": 1.4}}, "dielectric_response": {"method": "Perturbation theory in r²SCAN+rVV10 by our DFT code, on a shifted 2×2×2 mesh, with the ions' part from the harmonic modes at Γ. One soft mode can dominate that part in a cell.", "known_error": "These weren't themselves checked against measurements. In 356 oxide cells both constants were a median 2% above those of a method in VASP, whose static constant erred by about 25% against measured oxides. That one was 1.6 to 1.8 times too high for five of nine films with much La or Zr, and only 0.4 to 0.6 of the four highest measured constants, those of Nb₂O₅, SrTa₂O₆, LaLuO₃ and a bismuth borate.", "electronic_dielectric_constant": 3.1, "static_dielectric_constant": 8.93, "mean_born_charges_e": {"Ca": 2.38, "N": -2.21, "O": -1.89, "Si": 3.23}}, "run_times": ["r²SCAN+rVV10 relaxation, perturbation theory with a field and Allen–Feldman sums in our DFT code (99 atoms): 397 s on 16 vCPUs (AMD EPYC)."]}